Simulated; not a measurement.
{"series": "On oxides, a metal atom takes 1 acac", "what_changes": "the surface", "about": "These values are gathered from the members' own records, and the series may have further members that aren't given here. A pair of members is compared in the methods that have both. The methods disagree on it if two put it in opposite orders, each by more than any stated margin, and it's otherwise too close to tell if one is within that margin. Signs are counted likewise. A percentage is null where the mean size is within the margin. Agreement between methods doesn't show that they're right.", "quantities": [{"quantity": "the energy to take up the last ligand from its acid, in eV", "methods_and_checks": ["A model of a step in thermal atomic layer etching. Materials and reagents are varied systematically, so this pair needn't be a known or workable etch. Each value is the energy of its equation's right side less the left, so a large positive one is a very unfavourable step. What isn't in square brackets is a gas. Each gas is the one written molecule, though some would condense or form dimers, as those of Al and Ga do strongly. Plane-wave PAW DFT, with no zero-point terms. Learned potentials proposed the structures, r²SCAN+rVV10 converged them, and any other method is a single point on those. RPBE has no dispersion term, so can put a state that dispersion binds, as it does a large adsorbed molecule, far too high. This sort missed our check against whether acetylacetone etches oxide powders continuously, a little or not at all, which tests only an order. Over 9 cases, the energy of an atom's whole removal from one flat face in r²SCAN+rVV10 put 7 of 20 like pairs (35%) in the measured order, where the mark was 75% and chance gives 50%. So these energies alone don't tell which oxides an acid etches. No other acid was tested. Split afterwards, 4 of 6 pairs of one valence were right, but only 3 of the other 14. The likely reason is that these energies lack the entropy of the gas that is used up, and so favour a metal that takes more ligands. With two or more ligands on the atom, one search alone can miss a far lower form. "], "members": [{"member": "amorphous SiO₂ with 1.4 free OH per nm²", "note": "[surface] + Hacac → [Si with 1 acac, 1 H]. acac is acetylacetonate. The reacting Si is in a strained three-membered ring, so it's probably more reactive than most of a silica surface. The whole face can rebuild to a lower form. Its own record lists a doubt.", "r²SCAN+rVV10": -2.44, "HSE06-D3(BJ)": -2.38, "rev-vdW-DF2": -2.05, "RPBE": -0.53, "ωB97M-V": -2.44}, {"member": "bare CaO(100)", "note": "[surface] + Hacac → [Ca with 1 acac, 1 H]. acac is acetylacetonate.", "r²SCAN+rVV10": -2.23, "HSE06-D3(BJ)": -2.4, "rev-vdW-DF2": -1.92, "RPBE": -1.01, "ωB97M-V": -2.3}, {"member": "bare CoO(100)", "note": "[surface] + Hacac → [Co with 1 acac, 1 H]. acac is acetylacetonate. HSE06-D3(BJ) and rev-vdW-DF2 are less sure here.", "r²SCAN+rVV10": -1.53, "HSE06-D3(BJ)": -1.39, "rev-vdW-DF2": -1.29, "RPBE": 0.03}, {"member": "bare Cr₂O₃(01-12)", "note": "[surface] + Hacac → [Cr with 1 acac, 1 H]. acac is acetylacetonate.", "r²SCAN+rVV10": -2.68, "HSE06-D3(BJ)": -2.58, "rev-vdW-DF2": -2.11, "RPBE": -0.68, "ωB97M-V": -2.88}, {"member": "bare CuO(111)", "note": "[surface] + Hacac → [Cu with 1 acac, 1 H]. acac is acetylacetonate. RPBE and rev-vdW-DF2 are less sure here. Its own record lists a doubt.", "r²SCAN+rVV10": -2.32, "HSE06-D3(BJ)": -2.34, "rev-vdW-DF2": -1.38, "RPBE": -0.06}, {"member": "bare Cu₂O(111)", "note": "[surface] + Hacac → [Cu with 1 acac, 1 H]. acac is acetylacetonate. Its own record lists a doubt.", "r²SCAN+rVV10": -1.44, "HSE06-D3(BJ)": -1.31, "rev-vdW-DF2": -0.99, "RPBE": 0.18}, {"member": "bare MgO(100)", "note": "[surface] + Hacac → [Mg with 1 acac, 1 H]. acac is acetylacetonate.", "r²SCAN+rVV10": -1.45, "HSE06-D3(BJ)": -1.59, "rev-vdW-DF2": -1.14, "RPBE": -0.27, "ωB97M-V": -1.48}, {"member": "bare MnO(100)", "note": "[surface] + Hacac → [Mn with 1 acac, 1 H]. acac is acetylacetonate. HSE06-D3(BJ) is less sure here.", "r²SCAN+rVV10": -1.52, "HSE06-D3(BJ)": -1.48, "rev-vdW-DF2": -1.25, "RPBE": -0.14, "ωB97M-V": -1.4}, {"member": "bare NiO(100)", "note": "[surface] + Hacac → [Ni with 1 acac, 1 H]. acac is acetylacetonate. HSE06-D3(BJ) is less sure here.", "r²SCAN+rVV10": -1.41, "HSE06-D3(BJ)": -1.23, "rev-vdW-DF2": -0.95, "ωB97M-V": -1.4}, {"member": "bare amorphous Al₂O₃", "note": "[surface] + Hacac → [Al with 1 acac, 1 H]. acac is acetylacetonate. Its own record lists a doubt.", "r²SCAN+rVV10": -3.17, "HSE06-D3(BJ)": -3.08, "rev-vdW-DF2": -2.98, "RPBE": -2.13, "ωB97M-V": -3.22}, {"member": "bare amorphous HfO₂", "note": "[surface] + Hacac → [Hf with 1 acac, 1 H]. acac is acetylacetonate. Its own record lists a doubt.", "r²SCAN+rVV10": -3.21, "HSE06-D3(BJ)": -3.22, "rev-vdW-DF2": -2.75, "RPBE": -1.45, "ωB97M-V": -3.36}, {"member": "bare anatase TiO₂(101)", "note": "[surface] + Hacac → [Ti with 1 acac, 1 H]. acac is acetylacetonate.", "r²SCAN+rVV10": -1.53, "HSE06-D3(BJ)": -1.49, "rev-vdW-DF2": -1.19, "RPBE": -0.05, "ωB97M-V": -1.55}, {"member": "bare bixbyite In₂O₃(111)", "note": "[surface] + Hacac → [In with 1 acac, 1 H]. With 1 acac, a ligand is mainly bonded to a neighbouring In atom. acac is acetylacetonate. By DFT, the surface with 1 acac on its In atom and 1 H on its O atoms is metastable by about 0.5 eV.", "r²SCAN+rVV10": -2.26, "HSE06-D3(BJ)": -2.15, "rev-vdW-DF2": -1.73, "RPBE": -0.54, "ωB97M-V": -2.38}, {"member": "bare bixbyite Sc₂O₃(111)", "note": "[surface] + Hacac → [Sc with 1 acac, 1 H]. With 1 acac, 1 of the surface's own O has changed site. That state's energy includes this, on which the methods can differ much. acac is acetylacetonate.", "r²SCAN+rVV10": -2.51, "HSE06-D3(BJ)": -2.51, "rev-vdW-DF2": -2.2, "RPBE": -1.1, "ωB97M-V": -2.72}, {"member": "bare bixbyite Y₂O₃(111)", "note": "[surface] + Hacac → [Y with 1 acac, 1 H]. acac is acetylacetonate. By a learned potential, the surface with 1 acac on its Y atom and 1 H on its O atoms is metastable by about 0.3 eV.", "r²SCAN+rVV10": -3.22, "HSE06-D3(BJ)": -3.21, "rev-vdW-DF2": -2.82, "RPBE": -1.63, "ωB97M-V": -3.45}, {"member": "bare hexagonal La₂O₃(0001)", "note": "[surface] + Hacac → [La with 1 acac, 1 H]. acac is acetylacetonate.", "r²SCAN+rVV10": -1.94, "HSE06-D3(BJ)": -2.06, "rev-vdW-DF2": -1.58, "RPBE": -0.34, "ωB97M-V": -2.03}, {"member": "bare monoclinic HfO₂(-111)", "note": "[surface] + Hacac → [Hf with 1 acac, 1 H]. acac is acetylacetonate.", "r²SCAN+rVV10": -2.87, "HSE06-D3(BJ)": -2.82, "rev-vdW-DF2": -2.39, "RPBE": -0.9, "ωB97M-V": -3.03}, {"member": "bare monoclinic ZrO₂(-111)", "note": "[surface] + Hacac → [Zr with 1 acac, 1 H]. acac is acetylacetonate.", "r²SCAN+rVV10": -2.66, "HSE06-D3(BJ)": -2.64, "rev-vdW-DF2": -2.25, "RPBE": -0.78, "ωB97M-V": -2.87}, {"member": "bare rutile GeO₂(110)", "note": "[surface] + Hacac → [Ge with 1 acac, 1 H]. acac is acetylacetonate. Its own record lists a doubt.", "r²SCAN+rVV10": -2.69, "HSE06-D3(BJ)": -2.59, "rev-vdW-DF2": -2.12, "RPBE": -0.4, "ωB97M-V": -2.87}, {"member": "bare rutile SnO₂(110)", "note": "[surface] + Hacac → [Sn with 1 acac, 1 H]. acac is acetylacetonate. Its own record lists a doubt.", "r²SCAN+rVV10": -3.22, "HSE06-D3(BJ)": -3.16, "rev-vdW-DF2": -2.56, "RPBE": -1.09, "ωB97M-V": -3.46}, {"member": "bare rutile TiO₂(110)", "note": "[surface] + Hacac → [Ti with 1 acac, 1 H]. acac is acetylacetonate. Its own record lists a doubt.", "r²SCAN+rVV10": -2.27, "HSE06-D3(BJ)": -2.29, "rev-vdW-DF2": -1.86, "RPBE": -0.25, "ωB97M-V": -2.37}, {"member": "bare wurtzite ZnO(10-10)", "note": "[surface] + Hacac → [Zn with 1 acac, 1 H]. acac is acetylacetonate.", "r²SCAN+rVV10": -2.41, "HSE06-D3(BJ)": -2.34, "rev-vdW-DF2": -2.06, "RPBE": -1.08, "ωB97M-V": -2.51}, {"member": "bare α-Al₂O₃(0001)", "note": "[surface] + Hacac → [Al with 1 acac, 1 H]. acac is acetylacetonate.", "r²SCAN+rVV10": -3.4, "HSE06-D3(BJ)": -3.41, "rev-vdW-DF2": -3.04, "RPBE": -1.83, "ωB97M-V": -3.42}, {"member": "bare α-Fe₂O₃(01-12)", "note": "[surface] + Hacac → [Fe with 1 acac, 1 H]. acac is acetylacetonate. HSE06-D3(BJ) is less sure here.", "r²SCAN+rVV10": -2.18, "HSE06-D3(BJ)": -2.11, "rev-vdW-DF2": -1.52, "RPBE": -0.35, "ωB97M-V": -2.49}, {"member": "bare β-Ga₂O₃(010)", "note": "[surface] + Hacac → [Ga with 1 acac, 1 H]. With 1 acac, 1 of the surface's own O has changed site. That state's energy includes this, on which the methods can differ much. acac is acetylacetonate. The whole face can rebuild to a lower form.", "r²SCAN+rVV10": -3.84, "HSE06-D3(BJ)": -3.82, "rev-vdW-DF2": -3.28, "RPBE": -2.25, "ωB97M-V": -3.91}]}]}